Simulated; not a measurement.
{"formula": "Ag3ZnF6", "space_group": "P2_1/c", "property": "altermagnetism and spin splitting", "method": {"name": "r²SCAN", "program": "dft", "known_error": "Its classing of a given order agreed with a second analysis for all 137 antiferromagnets in our tests, so it is as sure as the calculated order and structure."}, "notes": ["The remaining notes are on the crystal's structure and ground state.", "r²SCAN can choose the wrong magnetic order, or give one to a crystal that really has none."], "caution": "The crystal's structure or ground state is in some doubt; see the notes after the results.", "values": {"is_altermagnet": false, "largest_spin_moment_within_a_sphere_μB": 0.51, "best_other_order_less_best_altermagnet_meV_per_magnetic_atom": -5.0}, "structure": {"cell": {"a": 5.454, "b": 5.71, "c": 10.047, "beta": 119.99}, "sites": [["Ag", "2a", 0, 0, 0], ["Ag", "4e", 0.2711, 0.0609, 0.7555], ["Zn", "2d", 0.5, 0, 0.5], ["F", "4e", 0.1838, 0.035, 0.2884], ["F", "4e", 0.2596, 0.6974, 0.0635], ["F", "4e", 0.373, 0.203, 0.0629]], "relaxed_in": "r²SCAN", "starting_structure": "a calculated one from the Alexandria database"}, "ground_state": {"method": "r²SCAN", "program": "dft", "energy_above_hull_meV_per_atom": 15, "magnetic_order": "antiferromagnetic"}, "notes_on_the_results": {"notes": ["In the calculated order, spins are parallel out to 5.45 Å, and opposed in all of the Ag1–Ag1 pairs at 5.71 Å and in half at 5.78 Å. An element's sites are numbered as they come in the structure. The real crystal's pattern can be another.", "It isn't an altermagnet, since a translation takes one spin's atoms to the other's, which makes the two spins' bands the same at every k-point. Of the orders that were searched, the best altermagnet lies 5 meV per magnetic atom higher. That compares the best order of each sort on the structure and k-points of the search's rougher runs, and so leaves out what each gains by relaxing.", "The remaining notes are on the crystal's structure and ground state.", "Without a U, the gap in r²SCAN of a compound with moments on an open d shell can be several times too narrow."]}}